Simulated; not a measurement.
{"step": "H in the O vacancy + H on a nearby anion → the vacancy + H₂, in a cell of charge +2", "site": "a vacancy of O", "place": "0.1 Å into the amorphous HfO₂ from interface 1, amorphous In₃GaZn₂O₈ under amorphous HfO₂", "stack": "amorphous HfO₂ on amorphous In₃GaZn₂O₈", "series": ["the reactions of one O vacancy (at O113, a vacancy of O) in a stack of amorphous HfO₂ on amorphous In₃GaZn₂O₈, by the reagent", "the step H in the O vacancy + H on a nearby anion → the vacancy + H₂, in a cell of charge +2, at the O vacancy of amorphous HfO₂ in a stack of amorphous HfO₂ on amorphous In₃GaZn₂O₈, by its depth at interface 1, amorphous In₃GaZn₂O₈ under amorphous HfO₂", "H in the O vacancy + H on a nearby anion → the vacancy + H₂, in a cell of charge +2, at the vacancy that O113 leaves in a stack of amorphous HfO₂ on amorphous InGa₃Zn₂O₈, and in stacks made from the same glass, by the channel's share of In among In and Ga"], "model": "The clean cell has 260 atoms and is 11.0 × 11.0 Å in the plane. It repeats 14 Å of amorphous In₃GaZn₂O₈ and 12 Å of amorphous HfO₂, with no vacuum. The periodic stack has 14 Å of amorphous In₃GaZn₂O₈ and 12 Å of amorphous HfO₂, with two abrupt interfaces and no hydrogen. Both glasses were melted and quenched together, with walls to keep their cations from mixing, on the learned potential NEP89, and then annealed on the learned potential PET-MAD, while a restraint kept the layers from polarising along the normal. This one was chosen from 8 that r²SCAN relaxed, by their energies, gaps, built-in fields and odd coordinations. It was quenched as InGaZnO₄, and In then replaced half of the Ga, evenly in depth and on the sites with more neighbours. r²SCAN aged it by keeping whichever of 812 local disturbances lowered it, and relaxed its atoms and its period at a fixed area. The glass rearranged on that replacement, with atoms moving by up to 2.3 Å, so a site may have other neighbours than in the InGaZnO₄ stack. The disorder of so small a cell leaves a built-in field of about 0.4 V/nm in the amorphous In₃GaZn₂O₈, in r²SCAN. It is one model of many possible local structures.", "method": "Plane-wave PAW DFT in our DFT code, with waves that fade out about a cutoff of 510 eV and end at 561, the one k-point (¼, ¼, ¼) and 0.01 eV of Gaussian smearing. A model of springs sketched routes for this step, with its possible partners and the sides from which they meet. A learned potential followed those, and proposed 4 routes. The meta-GGA r²SCAN took a single point at each one's top, and relaxed the ends of the lowest 3, with all atoms free in a fixed lattice. It ran a climbing-image nudged elastic band of five inner images on 1 of them. The screened hybrid HSE06 then relaxed that route's ends and band again. The values in the double range-separated hybrid HISS are single points on HSE06's structures. A charge's periodic images are removed by this study's own solution of Komsa and Pasquarello's model for layered dielectrics. A band edge is the bulk's in the same functional, lined up by the potential in its layer. Every functional's start, top and end were solved with a search for lower electronic states. This is one step at one site of one model, and another mechanism can be lower. The energies have no vibrations, tunnelling or temperature.", "known_errors": "Against 10 measured activation energies of H₂'s reaction with dangling bonds and of the H's loss, with zero-point terms, HSE06 was 0.35 eV off on average (16% of their size). That missed our marks, but beat predicting no change between like cases. The others' mean misses were: HISS 0.36 eV (17%), r²SCAN 0.39 eV (18%). At the Si and Ge of a channel, its barriers counted from H₂ in the gas were on average 0.33 eV too low (21%), and its energies to free an H atom 0.48 eV too high (18%). Some of the measured barriers count from H₂ dissolved in the oxide, which could move that first error by 0.1 eV (6%) either way. Those are all in Si, SiGe, SiC or SiO₂, and no other material's, passivant's or step's energy was checked. In 162 cases drawn at random, a wider search from another seed found a top over 0.1 eV lower in r²SCAN for 11, by up to 1.05 eV (65% of its barrier). In 124 cases, VASP's r²SCAN barrier on the same structures differed by 0.01 eV on average (0.9%).", "notes": ["In r²SCAN another route's end, with the products placed otherwise, lies 0.22 eV under this one's, so the barrier from there is that much higher."], "conventions": "The reaction energy is the end's less the start's. Each is this route's own local minimum, with the reactants or the products side by side, and their lowest form can lie well under it. Atoms keep their numbers in the clean stack, but for added ones and the site's own H, which follow those, and z runs across the layers. Each near atom is given in one periodic image, so a bond may cross the cell's edge. An IAO charge is an atom's charge in our DFT code's intrinsic atomic orbitals. This thin cell's gap is wider than the bulk's, so it can hold a carrier on atoms that it would leave in a thick layer.", "bonds_in_HSE06": {"broken": ["Zn51–H261", "Zn60–O213", "O117–Hf178", "Hf144–H261", "O242–H262"], "formed": ["H261–H262"]}, "barrier_eV": {"HSE06": 0.57, "HISS": 0.61, "r²SCAN": 0.46}, "reverse_barrier_eV": {"HSE06": 0.24, "HISS": 0.31, "r²SCAN": 0.23}, "reaction_energy_eV": {"HSE06": 0.33, "HISS": 0.3, "r²SCAN": 0.24}, "agreement_of_the_functionals": {"spread_of_the_barrier": "0.15 eV, or 26% of HSE06's barrier", "all_give_the_reaction_energy_one_sign": true}, "paths": {"HSE06": {"distance_along_it_angstrom": [0.0, 0.5, 0.95, 1.39, 1.88, 2.4, 2.85], "uncorrected_energy_eV": [0.0, 0.02, 0.14, 0.58, 0.45, 0.36, 0.33], "lengths_angstrom": {"Zn51–H261": [1.64, 1.64, 1.63, 1.82, 2.0, 2.09, 2.12], "Zn60–O213": [2.25, 2.25, 2.26, 2.32, 2.41, 2.5, 2.59], "O117–Hf178": [2.57, 2.72, 2.86, 2.97, 3.05, 3.09, 3.09], "Hf144–H261": [2.26, 2.46, 2.76, 2.85, 2.85, 2.85, 3.06], "Hf178–H261": [3.04, 3.12, 3.09, 2.97, 2.92, 2.69, 2.55], "O242–H262": [0.98, 0.98, 1.01, 1.4, 1.86, 2.27, 2.43], "H261–H262": [1.59, 1.49, 1.31, 0.88, 0.76, 0.75, 0.75]}}, "r²SCAN": {"distance_along_it_angstrom": [0.0, 0.52, 0.95, 1.42, 1.91, 2.36, 2.9], "uncorrected_energy_eV": [0.0, 0.02, 0.11, 0.47, 0.34, 0.27, 0.24], "lengths_angstrom": {"Zn51–H261": [1.62, 1.62, 1.61, 1.78, 1.96, 2.06, 2.11], "Zn60–O213": [2.23, 2.23, 2.24, 2.3, 2.38, 2.45, 2.53], "O117–Hf178": [2.54, 2.69, 2.82, 2.96, 3.06, 3.09, 3.11], "Hf144–H261": [2.28, 2.49, 2.79, 2.93, 2.94, 2.96, 3.14], "Hf178–H261": [3.0, 3.07, 3.03, 2.91, 2.87, 2.68, 2.53], "O242–H262": [0.98, 0.99, 1.01, 1.4, 1.84, 2.19, 2.42], "H261–H262": [1.6, 1.49, 1.32, 0.88, 0.76, 0.75, 0.75]}}}, "hydrogen's_vibrations_in_r²SCAN": {"moving_atoms_with_all_others_held": ["H261", "H262"], "harmonic_modes_per_cm": {"start": [710, 734, 801, 1028, 1593, 3299], "top": [350, 637, 762, 1175, 1266, 2344], "end": [220, 324, 460, 539, 852, 4266]}, "note": "The top's unstable mode needs atoms that are held here, so it isn't among these, and the top's zero-point term keeps a mode too many.", "zero_point_energy_to_add_eV": {"barrier": {"H": -0.101, "D": -0.071}, "reverse_barrier": {"H": -0.008, "D": -0.006}, "reaction_energy": {"H": -0.093, "D": -0.066}}}, "rates": {"about": "Estimates as (kT/h) exp(−barrier/kT), with any zero-point term above, and with no entropy or tunnelling. They are for atoms that already lie as at that end, so the supply of a reactant isn't in them. A barrier under 0.15 eV has none, nor has a path with no top between its ends, or an end that is held or that lies over a dip. The isotope ratio is from the harmonic partition functions of the modes above. An error of 0.1 eV is a factor of 18 at 125 °C, and of 6 at 400 °C.", "forward at 125 °C": {"log10_per_second": {"HSE06": 7.0, "HISS": 6.5, "r²SCAN": 8.4}, "spread_in_decades": 1.9, "rate_over_that_with_D_for_every_moving_H": 2.1}, "forward at 400 °C": {"log10_per_second": {"HSE06": 9.6, "HISS": 9.3, "r²SCAN": 10.5}, "spread_in_decades": 1.2, "rate_over_that_with_D_for_every_moving_H": 1.5}, "reverse at 125 °C": {"log10_per_second": {"HSE06": 10.0, "HISS": 9.1, "r²SCAN": 10.1}, "spread_in_decades": 1.0, "rate_over_that_with_D_for_every_moving_H": 1.5}, "reverse at 400 °C": {"log10_per_second": {"HSE06": 11.4, "HISS": 10.9, "r²SCAN": 11.5}, "spread_in_decades": 0.6, "rate_over_that_with_D_for_every_moving_H": 1.4}}, "electrons_in_HSE06": {"gap of amorphous In₃GaZn₂O₈, eV": 2.26, "start": {"iao_charges": {"H261": -0.47, "H262": 0.34, "Zn51": 1.48, "Hf144": 1.54, "Hf178": 1.5, "O242": -0.84}, "localised orbitals over the valence edge of amorphous In₃GaZn₂O₈": [{"eV": -0.53, "spin": "both", "filling": 1.0, "largest_shares": {"H261": 0.18, "O114": 0.1, "O193": 0.07, "O209": 0.07}}]}, "top": {"iao_charges": {"H261": -0.28, "H262": 0.19, "Zn51": 1.51, "Hf144": 1.58, "Hf178": 1.5, "O242": -0.88}}, "end": {"iao_charges": {"H261": -0.02, "H262": 0.03, "Zn51": 1.51, "Hf144": 1.58, "Hf178": 1.49, "O242": -0.89}}}, "ends_in_HSE06": {"start": [{"atom": "H261", "bonds_angstrom": {"Zn51": 1.643, "Hf144": 2.259}, "bond_angles_degrees": [142.7]}, {"atom": "H262", "bonds_angstrom": {"O242": 0.977}}, {"atom": "Zn51", "bonds_angstrom": {"H261": 1.643, "O257": 1.882, "O114": 1.963, "O95": 1.995}, "bond_angles_degrees": [86.9, 98.5, 114.3, 115.1, 117.0, 121.6]}, {"atom": "Hf144", "bonds_angstrom": {"O237": 2.01, "O193": 2.025, "O91": 2.096, "O128": 2.121, "O212": 2.229, "H261": 2.259, "O195": 2.382}}, {"atom": "Hf178", "bonds_angstrom": {"O88": 1.933, "O137": 2.033, "O193": 2.036, "O242": 2.159, "O97": 2.213, "O252": 2.311, "O117": 2.57}}, {"atom": "O242", "bonds_angstrom": {"H262": 0.977, "Hf178": 2.159, "Hf147": 2.274, "Zn60": 2.283}, "bond_angles_degrees": [78.6, 88.4, 95.0, 96.8, 132.2, 147.2]}], "end": [{"atom": "H261", "bonds_angstrom": {"H262": 0.75}}, {"atom": "H262", "bonds_angstrom": {"H261": 0.75}}, {"atom": "Zn51", "bonds_angstrom": {"O257": 1.814, "O114": 1.871, "O95": 1.923}, "bond_angles_degrees": [92.5, 125.1, 141.2]}, {"atom": "Hf144", "bonds_angstrom": {"O237": 1.996, "O193": 2.004, "O128": 2.062, "O91": 2.093, "O212": 2.195, "O195": 2.308}}, {"atom": "Hf178", "bonds_angstrom": {"O242": 1.99, "O88": 2.003, "O137": 2.041, "O193": 2.06, "O97": 2.196, "O252": 2.278}}, {"atom": "O242", "bonds_angstrom": {"Hf178": 1.99, "Hf147": 2.033, "Zn60": 2.088}, "bond_angles_degrees": [84.3, 125.8, 146.9]}]}, "near_atoms_in_HSE06_angstrom": {"start": {"H262": [0.25, -0.17, 0.28], "H261": [-0.23, 1.08, -0.58], "O242": [0.54, -0.58, 1.12], "O259": [1.17, -1.68, -1.14], "Hf178": [-0.58, 0.74, 2.43], "O193": [-0.02, 2.4, 1.4], "Zn60": [0.06, -2.62, 0.23], "Zn51": [-1.62, 1.02, -1.46], "O91": [2.54, 0.68, -0.32], "Hf147": [2.58, -1.23, 0.36], "In23": [0.95, -0.12, -2.71], "Hf144": [1.46, 2.45, 0.03], "O114": [-1.18, -0.52, -2.58], "O212": [1.3, 2.11, -2.17], "O137": [-2.26, -0.37, 2.16], "O72": [-1.6, -2.69, 1.13], "O257": [-3.19, 1.08, -0.43], "O97": [1.42, 0.95, 3.34], "O109": [1.77, -3.12, 1.16], "O213": [-1.46, -3.46, -1.2], "O252": [-0.41, -1.02, 3.91], "Zn57": [-1.57, 3.57, 1.22], "O95": [-1.66, 2.1, -3.14], "O128": [2.7, 2.8, 1.71], "O117": [-2.68, 2.2, 2.21], "In2": [3.43, 1.63, -2.21], "O88": [-1.01, 1.6, 4.1], "O237": [1.0, 4.36, -0.39], "O195": [3.55, 3.26, -0.79], "In34": [-1.62, 0.13, -4.57], "Ga11": [-4.67, 1.98, -1.02], "Hf163": [0.46, 0.52, 5.25]}, "top, those over 0.1 Å from the start": {"H262": [0.0, 0.0, 0.0], "H261": [-0.37, 0.5, -0.61], "Hf178": [-0.44, 0.63, 2.35], "O193": [-0.14, 2.24, 1.12], "Zn51": [-1.86, 0.88, -1.59], "O114": [-1.23, -0.57, -2.67], "O212": [1.17, 2.04, -2.07], "O117": [-2.87, 2.33, 2.22], "O88": [-0.93, 1.67, 3.95]}, "end, those over 0.1 Å from the start": {"H262": [-0.71, -0.16, -0.41], "H261": [-0.78, 0.56, -0.21], "O242": [0.8, -0.78, 1.39], "Hf178": [-0.36, 0.56, 2.31], "O193": [-0.16, 2.15, 1.02], "Zn60": [0.14, -2.5, 0.42], "Zn51": [-2.14, 0.87, -1.8], "Hf147": [2.54, -1.12, 0.4], "Hf144": [1.54, 2.55, 0.03], "O114": [-1.25, -0.53, -2.67], "O212": [1.09, 2.01, -2.05], "O257": [-3.27, 1.19, -0.42], "O97": [1.52, 1.02, 3.34], "O109": [1.83, -3.24, 1.11], "O213": [-1.58, -3.49, -1.24], "Zn57": [-1.66, 3.48, 1.19], "O95": [-1.76, 2.11, -3.22], "O117": [-2.89, 2.34, 2.21], "O88": [-0.9, 1.65, 3.9], "In34": [-1.62, 0.11, -4.69], "Ga11": [-4.82, 2.04, -0.97]}}, "other_routes_in_r²SCAN": ["Its start relaxed to the end's bonds, or most of the way."], "run_times": ["r²SCAN relaxation in our DFT code (260 atoms): 135 s on 16 vCPUs (AMD EPYC).", "r²SCAN single point with a search for lower states in our DFT code, 4 runs (260 to 261 atoms): 209 to 318 s each on 32 vCPUs (AMD EPYC).", "sketches of the reaction's routes from a model of springs: 5 s on 2 vCPUs (AMD EPYC).", "searches for saddles and their ends with a learned potential, and not DFT (261 atoms): 59 s on one shared H100.", "r²SCAN single point in our DFT code, 4 runs (261 atoms): 94 to 103 s each on 16 vCPUs (AMD EPYC).", "r²SCAN relaxation of a reaction's end in our DFT code, 6 runs (261 atoms): 212 to 836 s each on 16 vCPUs (AMD EPYC, Intel Xeon).", "r²SCAN elastic band in our DFT code (261 atoms): 1,196 s on 32 vCPUs (AMD EPYC).", "HSE06 relaxation in our DFT code (260 atoms): 35 s on one H200.", "HSE06 single point with a search for lower states in our DFT code (260 atoms): 1,199 s on 32 vCPUs (AMD EPYC).", "HSE06 relaxation of a reaction's end in our DFT code (261 atoms): 28 s on one H100.", "HSE06 relaxation of a reaction's end in our DFT code (261 atoms): 27 s on one H200.", "HSE06 elastic band in our DFT code (261 atoms): 147 s on one H100.", "HSE06 single point with a search for lower states in our DFT code (261 atoms): 62 s on one H200.", "HSE06 single point with a search for lower states in our DFT code, 2 runs (261 atoms): 64 to 65 s each on one H100.", "HISS single point with a search for lower states in our DFT code, 3 runs (261 atoms): 79 to 89 s each on one H200.", "HISS single point with a search for lower states in our DFT code (260 atoms): 1,479 s on 32 vCPUs (AMD EPYC).", "r²SCAN displacements of hydrogen in our DFT code, 3 runs (261 atoms): 689 to 817 s each on 16 vCPUs (AMD EPYC)."]}